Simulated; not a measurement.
{"property": "capture of carriers at a defect's level", "host": "α-Al₂O₃", "formula": "Al2O3", "space_group": "R-3c", "defect": "an interstitial Au", "symbol": "Au_i", "level": "(0/-1)", "series": ["Capture at the levels of Au_i in α-Al₂O₃", "Capture at the (0/-1) level of Au_i in α-Al₂O₃, alone and with a neighbouring defect", "Capture at the (0/-1) level of interstitials in α-Al₂O₃", "Capture at the (0/-1) level of interstitial Au, in several hosts"], "method": "Every value is calculated by DFT, and not measured, in our plane-wave PAW DFT code. Each is under its method's name: the screened hybrid HSE06; DD-r²SCAN, which is r²SCAN with a share of 1/ε∞ = 0.322 of unscreened exact exchange; the middle-range hybrid HISS; or plain r²SCAN, whose gap is too narrow. The cell has 190 sites, on r²SCAN's lattice, with one mean-value k-point and smooth cutoffs centred on 510 eV (HSE06 and HISS) and 540 eV (DD-r²SCAN and r²SCAN). Each charge's start came from a search of many sites, shapes and spins in r²SCAN and HSE06. HSE06 relaxed those starts. To find two states that a downhill path joins, one charge's structure is then given the other charge and relaxed. Each method relaxed both states at those spins, and followed each along the line through the minima, with closed shells kept unpolarised. Lower electronic states were searched for at both minima's structures, and not at the other points. The points take a looser SCF tolerance than the default, which moved a test's energy by under 0.2 meV. Where the carrier leaves its orbital on the defect, the difference of the two curves is extended as a straight line. Levels have Kumagai and Oba's correction (Phys. Rev. B 89, 195205), and count from that method's own band edges. The ions beyond the cell are added, as a second vibration that a point charge displaces, to the relaxation energies, Huang–Rhys factors, light, barriers and cross-sections. Cross-sections follow Alkauskas, Yan and Van de Walle (Phys. Rev. B 90, 075202), on each method's anharmonic curves. All take HSE06's electron–phonon coupling with the bands within 26 meV of the edge, uncorrected for the cell's charge, and a point charge's Sommerfeld factor at HSE06's harmonic mean mass. That analysis is by our own code. There is no spin–orbit coupling, dispersion term, vibrational entropy or narrowing of the gap by vibrations.", "lab_check": {"result": "This kind missed most of the marks that were set before it was compared with measurements. Only its levels passed. The figures are HSE06's, mostly for Si, Ge and GaN, and no gate oxide or silicon nitride was checked.", "levels": "Passed in HSE06 and DD-r²SCAN, and missed in the other two. 55 of 57 were found, and missed by 0.13 eV on average (10% of the gap), and by up to 0.67. DD-r²SCAN's missed by 0.13, HISS's by 0.18 and r²SCAN's by 0.28. Differences within a host missed by 0.14 eV, which is 90% of their mean size, though those over 0.2 eV had the right sign in 93% of pairs. The only three in oxides (Ga₂O₃ and ZnO) were all about 0.4 eV too shallow (34 to 71% of their depth). HSE06's gaps of GaN and AlN are 8% too narrow, and the other hybrids' 5 to 16% too wide. Oxides' gaps may be further off.", "relaxation_energies": "Missed. 20 were too large by 0.17 eV on average (53% of the measured mean), as an offset and not a factor, and the other hybrids' were larger still. In GaN about 0.07 eV of that comes from how the measured ones are defined. Changes within a host were good to 28%, and those over 0.1 eV had the right sign in 96% of pairs. Ten phonon energies were 37% too low, largely as they leave out the ions beyond the cell.", "light": "Missed. All 16 energies were too low, by 0.45 eV on average (17%; DD-r²SCAN's missed by 12% and HISS's by 11%) and by up to 1.3 in ZnO, though changes over 0.2 eV within a host all had the right sign. Ten widths in GaN were within 11% on average, but their order was unreliable.", "cross_sections": "Missed badly. 30 of 44 got a value. The 16 that release under three times their relaxation energy were off by a median factor of 10, and by up to 10⁵. The other 14 were off by a median factor of about 6,000, and by up to 10¹⁰ or more, nearly all too low, as were all 7 at attractive centres.", "barriers": "Missed. The cross-sections' own had a value for only 11, which missed by 0.02 eV on average, or as much as their size. Of the 16 classical barriers on the curves, 8 were under 0.1 eV, and the rest were 0.12 to 2.3 eV. So a high barrier or a small cross-section here doesn't show that the real capture is slow."}, "known_error": "A random sample, of 69 levels of 25 defects, was repeated in HSE06 in a cell about twice as large, at one k-point. In gaps over 2 eV the levels moved by 0.3% of the gap on average, the relaxation energies by 1.5% of their mean and the barriers by 5% of theirs. In narrower gaps those were 1.3%, 7% and 27%, the last mostly in a few cases. Cross-sections typically moved under twofold, but at worst by over 10⁵ (in Ge). By the later, fuller set of those repeats, about one in nine distances between the minima, and one in seven Huang–Rhys factors, moved by 10% or more. Searching 26 crossings in all coordinates changed their barriers by about 20% of their mean, and lowered 5 by over 0.1 eV. In a small cell, VASP's HSE06 repeated 172 sums of the two relaxation energies to 0.3% of their mean in the wider gaps, and to 0.5% in the narrower. In one more it ended in another electronic state, and was 55% higher. A barrier that rests on an extended curve is rough. Searching 47 defects again, with three times the random moves, found a state that was over 0.1 eV lower at 5 of their 154 stable charges (3%), all in oxides.", "definitions": "Q is the mass-weighted distance along the straight line from the higher charge's minimum (x = 0) to the lower's (x = 1). A charge's relaxation energy is its energy at the other's structure above its own minimum. Its phonon energy is from the cell's curvature along Q about that minimum, and its Huang–Rhys factor counts the phonons in its relaxation. A barrier on the curves is the least classical energy at which the two states meet, with the carrier at its band's edge. Tunnelling or a crossing off the line can make a real activation energy far lower, and a repulsive centre's field adds to it. Marcus's is (released − λ)²/4λ, for the mean relaxation energy λ, where the two are within twofold. A capture is inverted if it releases more than the final charge's relaxation energy. Light's energies are vertical ones, between the level and that band's edge. They're given where they lie in the gap and both charges keep the carrier on the defect, and don't show that it glows. A width is at half height, for a Gaussian. It takes one vibration along the line for all those in the cell, and so is narrower than they would give wherever soft and stiff ones both take part. A cross-section is for direct capture by many phonons alone, into one final structure, and is the coefficient over √(3kT/m), with the density-of-states mass. It leaves out capture through excited or hydrogen-like states, other vibrations, Auger capture and light, so a real one can be far larger. The carrier is taken to be in its band, though many oxides trap holes by themselves. A host's atom between the sites, with an empty site beside it, has sometimes just swung aside by about 1 Å, with its bonds whole. A small v is a vacancy.", "notes_with_values_in_HSE06_unless_they_name_another_method": ["Some of these results are doubtful; see the notes after them."], "band_gap_eV": {"HSE06": 8.11, "DD-r²SCAN": 10.15, "HISS": 9.45, "r²SCAN": 7.15}, "level_above_valence_band_eV": {"HSE06": 5.43, "DD-r²SCAN": 6.56, "HISS": 6.16, "r²SCAN": 4.6}, "distance_between_the_minima_u½Å": {"HSE06": 5.38, "DD-r²SCAN": 5.85, "HISS": 5.96, "r²SCAN": 5.07}, "longest_move_of_an_atom_Å": {"HSE06": 0.6, "DD-r²SCAN": 0.65, "HISS": 0.66, "r²SCAN": 0.55}, "part_of_each_relaxation_energy_from_ions_beyond_the_cell_eV": 0.39, "states": [{"charge": 0, "net_spin_μB": 1, "structure_in_HSE06": "One Au lies between the sites, with 7 O at 2.13 to 2.68 Å and 4 Al at 2.28 to 2.41 Å. Of the host's other atoms, these have drawn apart: Al–O from 1.97 to 2.65 Å, Al–O from 1.97 to 2.66 Å and O–Al from 1.86 to 2.51 Å.", "relaxation_energy_eV": {"HSE06": 1.7, "DD-r²SCAN": 1.85, "HISS": 1.87, "r²SCAN": 1.6}, "phonon_energy_meV": {"HSE06": 24, "DD-r²SCAN": 24, "HISS": 24, "r²SCAN": 24}, "Huang_Rhys_factor": {"HSE06": 59.0, "DD-r²SCAN": 65.0, "HISS": 66.0, "r²SCAN": 54.0}}, {"charge": -1, "net_spin_μB": 0, "structure_in_HSE06": "One O lies between the sites, with 4 Al at 1.84 to 2.11 Å, 2 O at 2.14 to 2.26 Å and 1 Au at 2.42 Å. One Au lies between the sites, with 7 O at 2.25 to 2.78 Å and 5 Al at 2.25 to 2.85 Å. A 4-fold site of O is empty, 1.27 Å from the O and 1.34 Å from the Au. Those two atoms are 2.42 Å apart. Of the host's other atoms, these have drawn apart: Al–O from 1.97 to 2.78 Å. Only an atom's twelve nearest neighbours are counted, and others may be as near as the last.", "relaxation_energy_eV": {"HSE06": 1.46, "DD-r²SCAN": 1.61, "HISS": 1.65, "r²SCAN": 1.37}, "phonon_energy_meV": {"HSE06": 35, "DD-r²SCAN": 36, "HISS": 36, "r²SCAN": 34}, "Huang_Rhys_factor": {"HSE06": 34.0, "DD-r²SCAN": 37.0, "HISS": 38.0, "r²SCAN": 33.0}}], "electron_capture": {"reaction": "Au_i(0) + e⁻ → Au_i(-1)", "centre": "neutral", "energy_released_eV": {"HSE06": 2.68, "DD-r²SCAN": 3.59, "HISS": 3.29, "r²SCAN": 2.55}, "Marcus's_barrier_eV": {"HSE06": 0.19, "DD-r²SCAN": 0.5, "HISS": 0.33, "r²SCAN": 0.19}, "emitted_light_eV": {"HSE06": 1.22, "DD-r²SCAN": 1.98, "HISS": 1.64, "r²SCAN": 1.18}, "its_width_at_0_K_eV": {"HSE06": 0.53, "DD-r²SCAN": 0.53, "HISS": 0.52, "r²SCAN": 0.53}, "absorbed_light_that_frees_the_carrier_eV": {"HSE06": 4.38, "DD-r²SCAN": 5.44, "HISS": 5.16, "r²SCAN": 4.15}, "doubts_on_the_cross_section": "With the coupling at Au_i(0) instead, HSE06 gives 4.3e-19 cm².", "direct_multiphonon_cross_section_at_300_K_cm²": {"HSE06": 4.9e-17, "DD-r²SCAN": 1.2e-21, "HISS": 1.9e-19, "r²SCAN": 8.3e-17}, "its_range_among_the_hybrids_in_decades": 4.6, "in_HSE06": {"coupling_eV_per_u½Å": 0.098, "coupling_taken_at": "Au_i(-1)", "Sommerfeld_factor_at_300_K": 1.0, "coefficient_at_300_K_cm³_per_s": 9.3e-10, "cross_section_cm²": {"150 K": 4.1e-17, "450 K": 8.1e-17}, "its_activation_energy_near_300_K_eV": 0.02}}, "hole_capture": {"reaction": "Au_i(-1) + h⁺ → Au_i(0)", "centre": "attractive", "energy_released_eV": {"HSE06": 5.43, "DD-r²SCAN": 6.56, "HISS": 6.16, "r²SCAN": 4.6}, "barrier_on_the_curves_eV": {"HSE06": "over 2.5", "DD-r²SCAN": "over 2.5", "HISS": "over 2.5", "r²SCAN": "over 2.5"}, "Marcus's_barrier_eV": {"HSE06": 2.35, "DD-r²SCAN": "over 2.5", "HISS": "over 2.5", "r²SCAN": 1.63}, "emitted_light_eV": {"HSE06": 3.73, "DD-r²SCAN": 4.71, "HISS": 4.28, "r²SCAN": 3.0}, "its_width_at_0_K_eV": {"HSE06": 0.58, "DD-r²SCAN": 0.59, "HISS": 0.59, "r²SCAN": 0.57}, "absorbed_light_that_frees_the_carrier_eV": {"HSE06": 6.89, "DD-r²SCAN": 8.17, "HISS": 7.8, "r²SCAN": 5.97}, "doubts_on_the_cross_section": "In HSE06 the capture releases over three times its relaxation energy, where one vibration gives far too little, and other routes usually take over. An attractive centre often captures much faster through its hydrogen-like states.", "direct_multiphonon_cross_section_at_300_K_cm²": {"HSE06": "under 1e-24", "DD-r²SCAN": "under 1e-24", "HISS": "under 1e-24", "r²SCAN": "under 1e-24"}, "in_HSE06": {"coupling_eV_per_u½Å": 0.0071, "coupling_taken_at": "Au_i(0)", "Sommerfeld_factor_at_300_K": 15.0}}, "agreement_between_methods": {"the_level_lies": {"in the gap's upper half": "HSE06, DD-r²SCAN, HISS and r²SCAN"}, "the_lower_barrier_on_the_curves_is": {"the electron's": "HSE06, DD-r²SCAN, HISS and r²SCAN"}, "the_electron's_capture_is": {"inverted": "HSE06, DD-r²SCAN, HISS and r²SCAN"}, "the_hole's_capture_is": {"inverted": "HSE06, DD-r²SCAN, HISS and r²SCAN"}, "range_of_λ_among_the_hybrids_as_percent_of_its_mean": 11}, "atoms_in_HSE06": {"orbital_that_takes_the_carrier": "By Löwdin's projections at x = 0.5 and one k-point, which can make like atoms differ, it has 26% on Au1 (mostly s), 16% on O1 (mostly p), 10% on O3 (mostly p), 9% on O2 (mostly p), 6% on Al4 (mostly p) and 5% on Al3 (mostly p), and 1% on the half of the atoms that is furthest from the defect.", "bonds_and_near_distances_that_change_most_Å_from_0_to_-1": ["Al5–O1 2.783 → 1.900", "O2–Al1 2.510 → 2.098", "Al3–O4 2.097 → 2.415", "O1–Au1 2.128 → 2.420", "Al5–O5 1.982 → 2.253", "Al5–O6 1.985 → 2.219"], "columns": "atom | place at x = 0, in Å from the defect's middle | move to x = 1, in Å | moments at x = 0 and 1, in μB | Bader charges likewise", "nearest_atoms": ["Au1 | 0.00 0.00 0.00 | -0.03 0.10 0.21 | 0.26 0.00 | -0.45 -0.97", "O1 | 0.47 1.14 1.74 | -0.22 0.30 0.47 | 0.12 0.00 | -1.54 -1.69", "O2 | 1.75 -0.73 -1.09 | -0.20 -0.04 -0.12 | 0.12 0.00 | -1.59 -1.67", "O3 | -1.46 0.93 -1.41 | 0.08 -0.07 0.00 | 0.14 0.00 | -1.58 -1.62", "Al1 | -0.54 -0.64 -2.12 | 0.17 0.00 0.07 | 0.04 0.00 | 2.54 2.57", "Al2 | -0.38 -0.58 2.27 | -0.05 0.03 0.07 | 0.01 0.00 | 2.57 2.55", "Al3 | -0.31 2.33 0.52 | -0.04 -0.01 0.20 | 0.04 0.00 | 2.56 2.53", "Al4 | 2.24 0.85 -0.22 | -0.10 -0.01 -0.07 | 0.03 0.00 | 2.56 2.54", "O4 | 1.16 2.21 -0.98 | 0.06 -0.01 -0.14 | 0.03 0.00 | -1.71 -1.71", "Al5 | -0.31 2.17 4.20 | 0.09 -0.09 -0.26 | 0.00 0.00 | 2.59 2.59", "O5 | -1.78 2.19 5.53 | -0.02 -0.01 0.01 | 0.00 0.00 | -1.72 -1.72", "O6 | 0.40 3.45 5.54 | 0.01 0.03 0.00 | 0.00 0.00 | -1.72 -1.72"]}, "curves_in_HSE06": {"columns": "x | Q in u½Å | the cell's energy in eV above its own minimum, of Au_i(0) | of Au_i(-1). Brackets mark a point that the curve leaves out, as one charge's electrons are changing their state there or before it, and a dash one that wasn't obtained.", "points": ["-0.94 | -5.04 | 2.629 | 4.653", "-0.72 | -3.88 | 1.430 | 3.307", "-0.50 | -2.71 | 0.635 | 2.325", "-0.29 | -1.56 | 0.189 | 1.650", "0.00 | 0.00 | 0.000 | 1.066", "0.17 | 0.90 | 0.049 | 0.834", "0.33 | 1.79 | 0.177 | 0.635", "0.50 | 2.69 | 0.364 | 0.442", "0.67 | 3.58 | 0.601 | 0.250", "0.83 | 4.48 | 0.898 | 0.081", "1.00 | 5.38 | 1.305 | 0.000", "1.24 | 6.65 | 2.322 | 0.321", "1.31 | 7.04 | 2.841 | 0.630", "1.42 | 7.65 | 3.993 | 1.464", "1.52 | 8.18 | 5.472 | 2.683"]}, "host_crystal": {"primitive_cell_Å": ["-4.7596 0.0000 0.0000", "2.3798 -4.1219 0.0000", "-2.3798 1.3740 4.3321"], "supercell_matrix": [[-2, -3, -1], [0, 2, -1], [3, 0, -1]], "nearest_image_Å": 12.7, "means_over_directions_in_r²SCAN": {"optical_permittivity": 3.1, "static_permittivity": 10.1, "mean_longitudinal_optical_phonon_meV": 108}, "masses_of_one_band_and_valley_in_HSE06": {"electron": {"density_of_states": 0.38, "harmonic_mean": 0.38}, "hole": {"density_of_states": 2.1, "harmonic_mean": 0.9}}}, "notes_on_the_results": {"notes_with_values_in_HSE06_unless_they_name_another_method": ["Au_i(0) is never the lowest charge (a negative U), by at least 0.32 eV: +1 and -1 are equal at 5.75 eV from the valence band's edge.", "In HSE06, DD-r²SCAN and HISS an atom moves by over 0.6 Å, so one straight vibration describes the change only roughly."]}, "run_times": ["HSE06 relaxation and search for lower electronic states in our DFT code, 3 runs (191 atoms): 18 to 24 s each on one H100.", "HSE06 in our DFT code: both charges' relaxations, the points of both curves, and the searches for lower electronic states (191 atoms): 154 s on one H100.", "HSE06 relaxation of the perfect supercell, and band edges in the primitive cell, in our DFT code (190 atoms): 22 s on one H200.", "HSE06 electron–phonon couplings with the band edges in our DFT code (191 atoms): 107 s on one H100.", "DD-r²SCAN in our DFT code: both charges' relaxations, the points of both curves, and the searches for lower electronic states (191 atoms): 202 s on one H100.", "DD-r²SCAN relaxation of the perfect supercell, and band edges in the primitive cell, in our DFT code (190 atoms): 14 s on one H200.", "HISS in our DFT code: both charges' relaxations, the points of both curves, and the searches for lower electronic states (191 atoms): 217 s on one H100.", "HISS relaxation of the perfect supercell, and band edges in the primitive cell, in our DFT code (190 atoms): 28 s on one H200.", "r²SCAN in our DFT code: both charges' relaxations, the points of both curves, and the searches for lower electronic states (191 atoms): 742 s on 32 vCPUs (AMD EPYC 9755).", "r²SCAN relaxation of the perfect supercell, and band edges in the primitive cell, in our DFT code (190 atoms): 12 s on 32 vCPUs (AMD EPYC)."]}